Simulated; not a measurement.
{"formula": "LaIrAuGe2", "space_group": "P4/nmm", "property": "Mössbauer parameters", "of": {"nucleus": "197Au"}, "method": {"name": "r²SCAN", "program": "dft", "known_error": "Those of linear gold(I) were 11 to 38% too small, and those of square-planar gold(III) up to 1.9 mm/s off, most of all where the measured one is near zero."}, "notes": ["Spin–orbit coupling is left out, which can move the gradients at and beside Ir and Au. In our tests it moved some heavy elements' by next to nothing, and Bi's in Bi₂Se₃ by over half."], "values": {"sites": {"Au": {"isomer_shift_mm_per_s": null, "quadrupole_splitting_mm_per_s": -0.59, "Vzz_1e21_V_per_m2": -5.54, "asymmetry": 0, "Vzz_axis": "along c"}}}, "structure": {"origin_choice": 2, "cell": {"a": 4.433, "c": 10.118}, "sites": [["La", "2c", 0.25, 0.25, 0.258], ["Ir", "2c", 0.25, 0.25, 0.6149], ["Au", "2a", 0.75, 0.25, 0], ["Ge", "2b", 0.75, 0.25, 0.5], ["Ge", "2c", 0.25, 0.25, 0.8525]], "relaxed_in": "r²SCAN", "starting_structure": "a calculated one from the Open Quantum Materials Database"}, "ground_state": {"method": "r²SCAN", "program": "dft", "energy_above_hull_meV_per_atom": 0, "magnetic_order": "none"}, "notes_on_the_results": {"notes": ["The parameters are for atoms at rest. Velocities are for the γ ray of 77.3 keV. The splitting has the sign of eQVzz, for the ground level's tabulated quadrupole moment Q of +547 mb (Stone, IAEA, INDC(NDS)-0833, 2021).", "At Au the isomer shift comes out as +2.34 mm/s.", "By Löwdin's projections in the DFT code, Au's d orbitals hold 9.61 electrons, and dxy + dx²−y² − (dxz + dyz)/2 − dz² is +0.03, with z along the axis of Vzz. These counts move charge from anions to cations, so they compare only between sites with like neighbours, and to about 0.03 electron. A positive imbalance makes Vzz more positive, but uneven p orbitals, which aren't counted, often outweigh it.", "The isomer shift is against a source in Pt, from the density at the nucleus by a straight line that is fitted to the measured shifts of 12 sites. It misses those by nearly a fifth of their range, so the shift isn't given as a value."]}, "run_times": {"this_property": ["r²SCAN single point with electric field gradients (10 atoms, 1,960 k-points): 75 s on 4 vCPUs (Intel Xeon).", "r²SCAN single point with electric field gradients on a coarser k-mesh as a check (10 atoms, 968 k-points): 38 s on 4 vCPUs (Intel Xeon).", "r²SCAN single point (10 atoms, 432 k-points): 30 s on 4 vCPUs (AMD EPYC).", "Together these used 9.5 vCPU-minutes."]}}